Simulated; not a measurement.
{"formula": "Ca4Pd3Au", "space_group": "P4/mmm", "property": "relaxed structure and formation energy", "method": {"name": "r²SCAN", "program": "dft", "known_error": "On alloys and other crystals with few anions or none in our tests, it missed measured formation enthalpies by 0.05 eV per atom and volumes by 1.5% on average. Its competing phases and elements may have used any of our builds. Put on one zero, their energies agreed within 0.13 meV per atom in nine of ten, but about one magnetic run in fifty ended in another state."}, "notes": ["A learned potential took the relaxation's first steps, and DFT finished it. No distortion of lower symmetry was looked for, except any that an order of spins or orbitals brings, so the crystal may be unstable against one.", "The values with spin–orbit coupling rest on a further run, with no atom moved. All the others leave it out.", "The hull is built from a list of measured and predicted phases of these elements, in the same method. Most of those were relaxed by a learned potential and then loosely by DFT, which in a few left the potential's cell as it was.", "In our tests the cohesive energies of 22 transition metals missed by 0.4 eV per atom on average, and a compound carries its elements' errors in proportion.", "The states at the Fermi level are averaged over about 0.1 eV.", "A label such as Pd1 counts that element's sites, in the structure's order.", "The formation energy is relative to fcc Ca, fcc Pd (ferromagnetic in r²SCAN, unlike the real metal; the moments lower that metal by about 10 meV per Pd atom) and fcc Au."], "structure": {"cell": {"a": 5, "c": 7.056}, "sites": [["Ca", "4i", 0, 0.5, 0.2446], ["Pd", "1a", 0, 0, 0], ["Pd", "1b", 0, 0, 0.5], ["Pd", "1c", 0.5, 0.5, 0], ["Au", "1d", 0.5, 0.5, 0.5]], "relaxed_in": "r²SCAN", "before_relaxation": {"source": "a calculated one from the Alexandria database", "space_group": "P4/mmm", "cell": {"a": 5.037, "c": 7.119}, "sites": [["Ca", "4i", 0, 0.5, 0.2443], ["Pd", "1a", 0, 0, 0], ["Pd", "1b", 0, 0, 0.5], ["Pd", "1c", 0.5, 0.5, 0], ["Au", "1d", 0.5, 0.5, 0.5]]}}, "values": {"formation_energy_eV_per_atom": -0.71, "energy_above_hull_meV_per_atom": 20, "cohesive_energy_eV_per_atom": 3.72, "band_gap_eV": 0.0, "states_at_fermi_level_per_eV_per_atom": 0.29, "unenhanced_sommerfeld_coefficient_mJ_per_K2_per_mol_of_atoms": 0.69, "density_g_per_cm3": 6.37, "volume_Å3_per_atom": 22.05, "magnetic_order": "none", "formation_energy_with_spin_orbit_eV_per_atom": -0.705, "band_gap_with_spin_orbit_eV": 0.0, "states_at_fermi_level_with_spin_orbit_per_eV_per_atom": 0.27, "dimensions_of_bonding": 3, "is_polar": false, "nearest_neighbours_Å": {"Ca–Pd": 3.04, "Ca–Au": 3.08}, "neighbours": {"Ca": "6 Pd (4 at 3.04 and 2 at 3.08 Å), 2 Au at 3.08 Å and 6 Ca (1 at 3.45, 4 at 3.54 and 1 at 3.61 Å)", "Pd1": "8 Ca at 3.04 Å and 6 Pd (2 at 3.53 and 4 at 3.54 Å)", "Pd2": "8 Ca at 3.08 Å, 2 Pd at 3.53 Å and 4 Au at 3.54 Å", "Pd3": "8 Ca at 3.04 Å, 2 Au at 3.53 Å and 4 Pd at 3.54 Å", "Au": "8 Ca at 3.08 Å and 6 Pd (2 at 3.53 and 4 at 3.54 Å)"}, "lowest_mixture_of_other_formulas": [{"formula": "CaPd", "space_group": "Cmcm", "share_of_atoms": 0.5, "formation_energy_eV_per_atom": -0.67, "structure_is_by_analogy": true}, {"formula": "Ca2PdAu", "space_group": "P2_1/m", "share_of_atoms": 0.5, "formation_energy_eV_per_atom": -0.785, "structure_is_from": "Alexandria"}], "energy_above_that_mixture_meV_per_atom": 18}, "notes_on_the_results": {"notes": ["The crystal lies 20 meV per atom above another structure of this formula, one built by analogy with a form of Ca₄Pd₃Cu, in space group Pmm2. That structure has a formation energy of −0.730 eV per atom and 23.6 Å³ per atom, and is listed with 8 atoms in its primitive cell. On its own mesh of k-points, that structure's gap is zero in r²SCAN.", "The relaxed crystal is itself among the listed phases, one from Alexandria.", "No lower state came from starting with parallel spins."]}, "run_times": {"relaxation_and_ground_state": ["The learned potential PET-MAD, first guess at the structure, which DFT may not use (8 atoms): 16 s on 4 vCPUs (AMD EPYC).", "r²SCAN single point, 5 runs (8 atoms): from 8 s (245 k-points, light settings) to 16 s (490 k-points) on 4 vCPUs (AMD EPYC), summing to 61 s.", "r²SCAN relaxation (8 atoms, 216 k-points, 5 steps): 16 s on 4 vCPUs (AMD EPYC).", "r²SCAN relaxation (8 atoms, 490 k-points, 4 steps): 10 s on 16 vCPUs (AMD EPYC).", "r²SCAN single point with band energies (8 atoms, 256 k-points, bands at 144 k-points): 9 s on 16 vCPUs (AMD EPYC).", "r²SCAN single point with density of states (8 atoms, 108 k-points, 864-point k-mesh for the density of states): 21 s on 4 vCPUs (AMD EPYC).", "r²SCAN+SOC single point with density of states (8 atoms, 108 k-points, 864-point k-mesh for the density of states): 21 s on 16 vCPUs (AMD EPYC).", "Together these used 18 vCPU-minutes."]}}